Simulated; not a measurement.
{"reaction": "[ReO₃(OH)(H₂O)] + H₂O₂ ⇌ [ReO₂(O₂)(OH)(H₂O)] + H₂O", "what": "Exchange of hydroxide, oxide or water for H₂O₂, to give Re(VII) with 1 × peroxide, at a net charge of 0", "ligand": {"name": "peroxide", "as_a_neutral_molecule": "H₂O₂", "SMILES_without_its_movable_protons,_and_with_its_donors_numbered": "[O-:1][O-:2]"}, "about": "An equilibrium in water at 25 °C and infinite dilution, of the sort that decides what wet etches, cleans and polishes dissolve and keep in solution. A complex here has one central atom, and is given in its lowest form found, with whatever number of bound waters that has. Ions and ligands are crossed to fill series, so many of these species would really precipitate, polymerise or react further, or form too slowly to be seen, and none of that is considered.", "series": ["Exchange of hydroxide, oxide or water for H₂O₂, to give M(VII) with 1 × peroxide, at a net charge of 0", "Exchange of hydroxide, oxide or water for L, with a charge of 0, to give Re(VII) with 1 × L, at a net charge of 0", "Exchange of hydroxide, oxide or water for H₂O₂, to give Re(VII) with n × peroxide, at a net charge of 0", "Exchange of hydroxide, oxide or water for H₂O₂, to give Re(VII) with 1 × peroxide, at a net charge of q"], "method": {"solvent": "There are two models of the water, both inside a continuum. The fuller one gives each solute 12 explicit outer waters, beyond any that are bound to its centre. The other has no outer waters. The continuum has no hydrogen bonds, and hydrates small or highly charged ions too weakly, so without outer waters a reaction that neutralises charge is often too favourable by many powers of ten.", "structures": "The learned potential OrbMol-v2, with a cheap continuum and corrections from DFT, searched the number of bound waters, the donors, the protons' places, the shape and the conformation. The lowest forms were then relaxed in B3LYP-D4 by PySCF, in C-PCM water with SMD's radii, with def2-SVP on H to F, def2-TZVP on heavier atoms (less the main groups' f functions), and diffuse functions on N, chalcogens and halogens. They were ranked by their free energy in ωB97M-V, the main method, less 8 kJ/mol for each bound water, which is our estimate of its gain from outer waters. The lowest was given outer waters, as were any close second and any likely form with one or two more bound waters, which may last only among outer ones. The lowest of those was then taken, by that method and the potential's vibrations, or by DFT's own where those were in doubt. It's used in every method. The model with no outer waters uses the form from which that cluster was begun, which needn't be its own lowest. Except under its clusters, a species is described below as it is with no outer waters.", "outer_waters": "The learned potential searched about 250 arrangements of the outer waters on that form, and B3LYP-D4 relaxed the whole of the likeliest cluster in which the solute keeps its protons and ligands. Its vibrations are from one-sided differences of DFT's forces, less the potential's estimate of their anharmonic error. A solute X has the chemical potential of X(H₂O)₁₂, less that of (H₂O)₁₂ at a twelfth of the liquid's concentration. One minimum so stands for the liquid's many arrangements. Bound waters may come off as it relaxes, which leaves more than 12 outer ones, and those further ones are subtracted at water's own chemical potential. The solute's conformation isn't searched again among the waters, so it may keep an inner hydrogen bond that they would really open. A free ligand, or an ion with only water's ligands, usually has the mean of two or three independent searches. Any CCSD(T) value with outer waters is ωB97M-V's, plus what CCSD(T) changes in the reaction without them, in which each proton is for this counted as H₃O⁺ less H₂O. There is none if a species has another form among the waters.", "free_energies": "All methods share the terms for nuclear motion: a rigid rotor with B3LYP-D4's unscaled harmonic vibrations, from differences of its forces, with Grimme's free-rotor entropy for modes under about 100 cm⁻¹. Small imaginary wavenumbers, which waters' nearly free turns often give, count as real. The terms include the spin's multiplicity and the symmetry number, which for a complex and its clusters is that of its donors on the nearest ideal polyhedron, halved if it's chiral and its ligand isn't. A linear complex has the whole molecule's, if that is larger. Other forms, conformers and orbital degeneracy aren't counted. Solutes are at 1 mol/L, and water is the pure liquid.", "stand_ins": "So it searched again, with a closed-shell element standing in for the centre, for the outer waters of [ReO₃(OH)(H₂O)], and for the outer waters of [ReO₂(O₂)(OH)(H₂O)]. DFT relaxed both results with the real element, and the second was taken if it was clearly lower or a new form.", "energies": "Final energies are single points by PySCF, in the def2-TZVPD basis with density fitting, in SMD's continuum of water at 25 °C, with SMD18's radii for Br and I and at least 2 Å for each metal. Elements past Kr have def2's scalar-relativistic core potentials, and there is no other relativity, no spin–orbit coupling and no counterpoise correction. The second continuum is C-PCM, with 1.2 times the van der Waals radii (1.32 Å for H, and at least 2.4 Å for metals) and no surface tensions. The values in a vacuum are on the same structures. There most ions with two or more negative charges don't bind their last electrons, which only the basis holds in. CCSD(T) is a composite estimate of its basis limit in a vacuum, with ωB97M-V's solvation energy added: Hartree–Fock in quadruple zeta, MP2's correlation extrapolated from triple and quadruple zeta (both by PySCF), and Psi4's DLPNO-CCSD(T) less its local MP2 in triple zeta, with its normal cut-offs, but for a tight one on pairs and looser ones on triples. The bases are jun-cc-pV(n+d)Z for H, B to F and Al to Cl, cc-pwCVnZ for the d block, and aug-cc-pwCVnZ less its highest diffuse shell for the heavier p block, with core potentials from Cu on. The d block's outer cores and the heavier p block's d shells are correlated, and other cores are frozen. On 14 small reactions of ours, the local approximation was 0.014 eV (0.6% of their mean size) from canonical CCSD(T) on average, and at most 0.04 eV (3%), and bound every complex a little too weakly. The local approximation can err more for a metal's oxo ions than for other species. On seven such reactions it was within 0.04 eV of canonical CCSD(T) for four, and off by 1.0, 2.2 and 2.3 powers of ten for the rest, the last being for HMnO₄'s pKa with no outer waters, which it puts at −2.0 against the canonical −4.3 (about 50% off).", "water": "With outer waters, a water molecule's chemical potential is the step from (H₂O)₁₂ to (H₂O)₁₃, by the means of about 16 searches of each. Without them, it's that of one molecule in the continuum, at 55.34 mol/L.", "properties": "Charges, spins and Wiberg's bond orders are of ωB97M-V's orbitals in SMD, in intrinsic atomic orbitals that are built on the free atoms' Hartree–Fock orbitals. The frontier levels are that calculation's too, where the lowest empty one is often a diffuse state, and the dipole is about the centre of mass.", "tests": "Of 464 species that were searched again with twice the starts, 13 came out over 14 kJ/mol lower with outer waters, which is 2.5 powers of ten in a constant, and 13 as much higher. The largest fall was 25 kJ/mol. Of 925 searches of outer waters on ions that had several, 1 ended over 25 kJ/mol above their middle one, or the lower of two. Such a stray is left out, but wouldn't be noticed in a complex with a ligand, which nearly always has only one. In 189 reactions with no outer waters, ωB97M-V/def2-QZVPPD was 2.9 kJ/mol from the main method on average (4.2% of their free energies' mean size). In 189 reactions with no outer waters, ωB97M-V by Psi4 was 0.9 kJ/mol from the main method on average (1.3% of their free energies' mean size).", "runs": "The runs below include those on rival forms, whose warnings needn't apply to the forms that are used."}, "doubts": ["Some of these results are doubtful; see the notes after them."], "results": [{"model": "with 12 outer waters", "equation": "[ReO₃(OH)(H₂O)] + H₂O₂ ⇌ [ReO₂(O₂)(OH)(H₂O)] + H₂O", "known_error": "We found too few measured constants of this sort to check it. As a rough guide, this is the check of our binding constants. Against 553 binding constants that were measured, or follow from measured constants, ωB97M-V's values with 12 outer waters were 2.5 powers of ten off on average (50% of their mean size), with a mean error of +1.8.", "scatter": "Independent searches of one solute's outer waters scatter by about 6 kJ/mol, which here is a standard deviation of about 1.4 in the value.", "log₁₀ K of exchange": {"ωB97M-V": -1.8, "PBE0-D3(BJ)": -2.0, "r²SCAN-D4": -0.6, "CCSD(T)": -1.5}, "agreement": "The 4 methods agree in sign, and span 1.4, or 78% of ωB97M-V's value. They share the structures and the model of the water, whose errors aren't in that spread."}, {"model": "with no outer waters", "equation": "[ReO₃(OH)(H₂O)] + H₂O₂ ⇌ [ReO₂(O₂)(OH)(H₂O)] + H₂O", "known_error": "We found too few measured constants of this sort to check it. As a rough guide, this is the check of our binding constants. Against 553 binding constants that were measured, or follow from measured constants, ωB97M-V's values with no outer waters were 9.3 powers of ten off on average (185% of their mean size), with a mean error of +9.3.", "log₁₀ K of exchange": {"ωB97M-V": -3.9, "PBE0-D3(BJ)": -4.0, "r²SCAN-D4": -2.0, "LC-ωPBE-D3(BJ)": -4.3, "CCSD(T)": -3.7}, "agreement": "The 5 methods agree in sign, and span 2.3, or 59% of ωB97M-V's value. They share the structures and the model of the water, whose errors aren't in that spread.", "in_another_continuum": {"ωB97M-V in C-PCM": -3.0}}], "free_energy's_parts_kJ_per_mol": {"ωB97M-V energy in a vacuum": 15.3, "ωB97M-V SMD solvation": -0.9, "B3LYP-D4 nuclear motion, with spin and symmetry": 8.1, "total with no outer waters": 22.5, "ωB97M-V change to the model with outer waters": -12.3, "total with 12 outer waters": 10.2}, "species": [{"species": "[ReO₃(OH)(H₂O)]", "spin": "singlet", "coordination_number": 5, "shape": "distorted trigonal bipyramidal", "opposite_each_other": ["H₂O and O"], "bonds_to_the_centre": [{"donor": "O", "B3LYP-D4_lengths_Å": [1.709, 1.717, 1.718], "ωB97M-V_bond_orders": [1.6, 1.51, 1.51]}, {"donor": "OH", "B3LYP-D4_lengths_Å": [1.892], "ωB97M-V_bond_orders": [0.75]}, {"donor": "H₂O", "B3LYP-D4_lengths_Å": [2.414], "ωB97M-V_bond_orders": [0.16]}], "ωB97M-V_charges_e": {"Re": 2.25, "O, on average": -0.67, "OH": -0.37, "H₂O": 0.12}, "most_positive_proton": {"on": "O", "ωB97M-V_charge_e": 0.437, "B3LYP-D4_bond_length_Å": 0.975}, "ωB97M-V_levels_eV": {"highest filled": -11.343, "lowest empty": -0.526}, "ωB97M-V_dipole_D": 5.49, "ωB97M-V_SMD_solvation_energy_kJ_per_mol": -92.4, "CCSD_T1_diagnostic": 0.0234, "B3LYP-D4_zero_point_energy_kJ_per_mol": 125.7, "symmetry_number": 1, "searched": {"relaxations by the learned potential": 264, "constitutions ranked by DFT": 8, "forms that DFT began to relax": 6}, "other_forms": [{"form": "[ReO₃(OH)]", "spin": "singlet", "shape": "tetrahedral", "donors": {"O": 3, "OH": 1}, "free_energy_above_it_with_no_outer_waters_kJ_per_mol": {"ωB97M-V": -11.8, "PBE0-D3(BJ)": -14.0, "r²SCAN-D4": -6.9, "LC-ωPBE-D3(BJ)": -14.7}}], "its_clusters_with_outer_waters": [{"hydrogen_bonds_given_to_the_outer_waters": 3, "hydrogen_bonds_taken_from_them": 2, "ωB97M-V_charge_on_them_e": 0.22, "B3LYP-D4_bonds_to_the_centre_Å": {"O": [1.72, 1.72, 1.723], "OH": [1.855], "H₂O": [2.38]}, "ωB97M-V_chemical_potential_less_that_with_no_outer_waters_kJ_per_mol": 5.4}, {"hydrogen_bonds_given_to_the_outer_waters": 3, "hydrogen_bonds_taken_from_them": 4, "ωB97M-V_charge_on_them_e": 0.15, "B3LYP-D4_bonds_to_the_centre_Å": {"O": [1.713, 1.728, 1.729], "OH": [1.846], "H₂O": [2.384]}, "ωB97M-V_chemical_potential_less_that_with_no_outer_waters_kJ_per_mol": 5.3}]}, {"species": "H₂O₂", "spin": "singlet", "the_ligands'_movable_protons_are_on": {"O": 2}, "most_positive_proton": {"on": "O", "ωB97M-V_charge_e": 0.427, "B3LYP-D4_bond_length_Å": 0.975}, "ωB97M-V_most_negative_donor's_charge_e": -0.43, "ωB97M-V_levels_eV": {"highest filled": -11.226, "lowest empty": 1.436}, "ωB97M-V_dipole_D": 2.77, "ωB97M-V_SMD_solvation_energy_kJ_per_mol": -37.8, "CCSD_T1_diagnostic": 0.012, "B3LYP-D4_zero_point_energy_kJ_per_mol": 68.7, "symmetry_number": 2, "searched": {"relaxations by the learned potential": 88, "constitutions ranked by DFT": 1, "forms that DFT began to relax": 1}, "its_clusters_with_outer_waters": [{"hydrogen_bonds_given_to_the_outer_waters": 2, "hydrogen_bonds_taken_from_them": 3, "ωB97M-V_charge_on_them_e": 0.06, "ωB97M-V_chemical_potential_less_that_with_no_outer_waters_kJ_per_mol": 17.4}, {"hydrogen_bonds_given_to_the_outer_waters": 2, "hydrogen_bonds_taken_from_them": 3, "ωB97M-V_charge_on_them_e": 0.05, "ωB97M-V_chemical_potential_less_that_with_no_outer_waters_kJ_per_mol": 14.0}, {"hydrogen_bonds_given_to_the_outer_waters": 2, "hydrogen_bonds_taken_from_them": 3, "ωB97M-V_charge_on_them_e": 0.04, "ωB97M-V_chemical_potential_less_that_with_no_outer_waters_kJ_per_mol": 11.1}]}, {"species": "[ReO₂(O₂)(OH)(H₂O)]", "spin": "singlet", "coordination_number": 6, "shape": "irregular, and nearest to octahedral", "opposite_each_other": ["H₂O and O"], "bonds_to_the_centre": [{"donor": "O of O₂", "B3LYP-D4_lengths_Å": [1.896, 1.979], "ωB97M-V_bond_orders": [0.76, 0.56]}, {"donor": "O", "B3LYP-D4_lengths_Å": [1.694, 1.715], "ωB97M-V_bond_orders": [1.69, 1.57]}, {"donor": "OH", "B3LYP-D4_lengths_Å": [1.877], "ωB97M-V_bond_orders": [0.81]}, {"donor": "H₂O", "B3LYP-D4_lengths_Å": [2.414], "ωB97M-V_bond_orders": [0.16]}], "ωB97M-V_charges_e": {"Re": 2.25, "O₂": -0.87, "OH": -0.32, "H₂O": 0.12, "O, on average": -0.58}, "most_positive_proton": {"on": "O", "ωB97M-V_charge_e": 0.435, "B3LYP-D4_bond_length_Å": 0.974}, "ωB97M-V_levels_eV": {"highest filled": -10.398, "lowest empty": -0.907}, "ωB97M-V_dipole_D": 8.12, "ωB97M-V_SMD_solvation_energy_kJ_per_mol": -100.3, "CCSD_T1_diagnostic": 0.0227, "B3LYP-D4_zero_point_energy_kJ_per_mol": 132.2, "symmetry_number": 0.5, "searched": {"relaxations by the learned potential": 132, "constitutions ranked by DFT": 11, "forms that DFT began to relax": 6}, "other_forms": [{"form": "[ReO₃(HO₂)]", "spin": "singlet", "shape": "tetrahedral", "donors": {"O of HO₂": 1, "O": 3}, "the_ligands'_movable_protons_are_on": {"O": 1}, "free_energy_above_it_with_no_outer_waters_kJ_per_mol": {"ωB97M-V": -6.5, "PBE0-D3(BJ)": -10.8, "r²SCAN-D4": 0.5, "LC-ωPBE-D3(BJ)": -7.6}}, {"form": "[ReO₃(HO₂)(H₂O)]", "spin": "singlet", "shape": "trigonal bipyramidal", "donors": {"O of HO₂": 1, "O": 3, "H₂O": 1}, "the_ligands'_movable_protons_are_on": {"O": 1}, "free_energy_above_it_with_no_outer_waters_kJ_per_mol": {"ωB97M-V": 10.7, "PBE0-D3(BJ)": 4.2, "r²SCAN-D4": 9.0, "LC-ωPBE-D3(BJ)": 9.3}}], "B3LYP-D4_harmonic_wavenumbers_cm⁻¹": "107 167 179 189 223 248 260 274 299 312 371 467 501 620 629 660 847 901 950 1014 1574 3737 3743 3822", "B3LYP-D4_atoms_Å": "Re 0.000 0.000 0.000; O 0.680 1.618 -0.914; O -0.163 1.869 0.272; O 0.505 -1.138 -1.404; O -1.673 0.585 -1.639; O -1.450 -0.597 0.692; O 1.216 -0.437 1.096; H 0.199 -0.956 -2.310; H -1.345 0.889 -2.502; H -2.308 -0.125 -1.832", "its_clusters_with_outer_waters": [{"hydrogen_bonds_given_to_the_outer_waters": 3, "hydrogen_bonds_taken_from_them": 3, "ωB97M-V_charge_on_them_e": 0.21, "B3LYP-D4_bonds_to_the_centre_Å": {"O of O₂": [1.915, 1.985], "O": [1.703, 1.726], "OH": [1.835], "H₂O": [2.329]}, "ωB97M-V_chemical_potential_less_that_with_no_outer_waters_kJ_per_mol": -1.8}], "the_first_cluster's_B3LYP-D4_atoms_Å": "Re 0.000 0.000 0.000; O 1.423 1.371 0.188; O 0.448 1.331 1.301; O 0.376 -0.338 -1.764; O -0.932 1.907 -0.960; O -1.686 -0.261 0.266; O 0.728 -1.367 0.708; H 0.691 0.363 -2.460; H -0.266 2.509 -1.384; H -1.581 1.670 -1.686; O -1.424 5.310 -2.887; H -1.667 6.248 -2.857; H -2.231 4.821 -3.196; O 0.734 3.648 -2.201; H 1.305 4.072 -1.509; H 0.059 4.314 -2.448; O -3.461 3.738 -3.759; H -3.332 2.840 -3.358; H -4.394 3.964 -3.632; O 1.133 1.352 -3.503; H 1.088 2.258 -3.095; H 2.051 1.219 -3.788; O -2.046 4.390 -0.155; H -1.858 3.446 -0.338; H -1.806 4.828 -0.996; O 0.013 5.045 -5.328; H -0.417 5.198 -4.457; H 0.831 4.570 -5.115; O -1.162 0.861 -5.069; H -1.411 1.705 -5.519; H -0.297 1.043 -4.645; O -2.004 3.279 -6.131; H -1.251 3.887 -5.953; H -2.632 3.476 -5.402; O -2.682 1.311 -2.864; H -3.163 0.520 -2.522; H -2.171 1.024 -3.666; O -3.770 -0.876 -1.606; H -4.664 -0.763 -1.248; H -3.175 -0.762 -0.840; O 0.129 4.223 1.583; H -0.651 4.405 1.007; H 0.171 3.248 1.608; O 2.134 4.811 -0.186; H 2.926 4.312 0.066; H 1.468 4.616 0.524"}], "notes_on_the_results": {"doubts": ["[ReO₂(O₂)(OH)(H₂O)]: Other clusters with outer waters were dropped as DFT relaxed them (in 1 attempt, a hydroxide or hydronium ion split off), so any that lasted may be untypical."]}, "run_times": ["a search by a learned potential (OrbMol-v2, with a cheap continuum), with single points by B3LYP-D4 in C-PCM water in PySCF, 3 runs (3 to 12 atoms): 18 to 115 s each on 8 vCPUs (AMD EPYC, Intel Xeon).", "relaxation of the likeliest forms by B3LYP-D4 in C-PCM water, in PySCF, 3 runs (3 to 9 atoms): 17 to 202 s each on 4 vCPUs (AMD EPYC).", "a search by a learned potential (OrbMol-v2, with a cheap continuum), with single points and forces by B3LYP-D4 in C-PCM water in PySCF, 2 runs (12 to 13 atoms): 92 to 178 s each on 8 vCPUs (AMD EPYC, Intel Xeon).", "vibrations by B3LYP-D4 in C-PCM water, in PySCF, 7 runs (3 to 10 atoms): 5 to 319 s each on 4 vCPUs (AMD EPYC, Intel Xeon).", "def2-TZVPD single points in PySCF, in four functionals in SMD water, and in ωB97M-V also in C-PCM and a vacuum, 9 runs (3 to 10 atoms): 11 to 285 s each on 4 vCPUs (AMD EPYC).", "a search of outer waters by a learned potential (OrbMol-v2, with a cheap continuum), 9 runs (40 to 46 atoms): 361 to 978 s each on 32 vCPUs (AMD EPYC, Intel Xeon).", "relaxation with outer waters by B3LYP-D4 in C-PCM water, in PySCF, 15 runs (40 to 46 atoms): 251 to 2,550 s each on 16 vCPUs (AMD EPYC, Intel Xeon).", "a search of outer waters by a learned potential (OrbMol-v2, with a cheap continuum), with a closed-shell stand-in for the centre, 6 runs (42 to 46 atoms): 410 to 1,340 s each on 32 vCPUs (AMD EPYC, Intel Xeon).", "def2-TZVPD single points in PySCF, in three functionals in SMD water, 3 runs (45 to 46 atoms): 757 to 1,225 s each on 16 vCPUs (AMD EPYC, Intel Xeon).", "vibrations with outer waters by B3LYP-D4 in C-PCM water, in PySCF, 7 runs (40 to 46 atoms): 796 to 2,561 s each on 32 vCPUs (AMD EPYC, Intel Xeon).", "def2-TZVPD single points in PySCF, in three functionals in SMD water, 3 runs (40 atoms): 822 to 1,223 s each on 8 vCPUs (AMD EPYC).", "relaxation of the likeliest forms by B3LYP-D4 in C-PCM water, in PySCF (13 atoms): 159 s on 8 vCPUs (Intel Xeon)."]}